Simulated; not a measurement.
{"formula": "ScCu2Si2", "space_group": "I4/mmm", "property": "core-level binding energy in X-ray photoemission", "of": {"line": "Cu 2p3/2"}, "method": {"name": "HSE06 without the valence electrons' spin–orbit coupling, with a core electron lifted to the Fermi level on one atom in a supercell of 45 atoms, and the valence electrons relaxed (ΔSCF)", "program": "dft", "known_error": "In our tests without moments, this calculation in HSE06 put 15 measured lines of elements past Ti too low by 0.4 to 2.8 eV, so only differences between one element's crystals should be set against measurements."}, "notes": ["The energies are the calculation's own, with no measured line to set their scale. In the supercell, the DFT code's search for a lower state of the electrons was off. Satellites, vibrations and surfaces are left out."], "structure": {"cell": {"a": 3.803, "c": 10.018}, "sites": [["Sc", "2a", 0, 0, 0], ["Cu", "4d", 0, 0.5, 0.25], ["Si", "4e", 0, 0, 0.3864]], "relaxed_in": "r²SCAN", "starting_structure": "a calculated one from the Materials Project"}, "values": {"binding_energy_from_the_fermi_level_eV": 931.44, "counted_from": "the Fermi level"}, "ground_state": {"method": "r²SCAN", "program": "dft", "energy_above_hull_meV_per_atom": 0, "magnetic_order": "none"}, "notes_on_the_results": {"notes": ["The same calculation in plain r²SCAN gives 936.90 eV. Part of that difference is the core's own, and alike in all of the element's crystals."]}, "run_times": {"this_property": ["HSE06 single point (5 atoms, 288 k-points): 15 s on 16 vCPUs (AMD EPYC).", "HSE06 ΔSCF core-level binding energy from a ground state and a spin-polarised core-hole run (45 atoms, 32 k-points): 24 min on 32 vCPUs (AMD EPYC).", "r²SCAN single point (5 atoms, 288 k-points): 5 s on 4 vCPUs (AMD EPYC).", "r²SCAN ΔSCF core-level binding energy from a ground state and a spin-polarised core-hole run (45 atoms, 32 k-points): 2.3 min on 16 vCPUs (AMD EPYC).", "Together these used 13 vCPU-hours."]}}